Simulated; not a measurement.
{"formula": "La7Ir2Sn2", "space_group": "Imm2", "property": "plasma frequency and Fermi velocity", "method": {"name": "r²SCAN", "program": "The DFT code and BoltzTraP2 26.3.1", "known_error": "In our tests on 28 metals, its plasma frequencies missed the measured ones by 13% in the median and were mostly too high, most of all in the magnets Fe and FeSn, at 1.7 and 2.6 times the measured."}, "notes": ["BoltzTraP2 interpolated the bands from 818 irreducible k-points. The sums over the Fermi surface are at 300 K, without spin–orbit coupling. The plasma frequency is Drude's, unscreened. All electrons are taken to have one mean free path λ, which isn't calculated. Correlations that make electrons heavier are left out.", "These are the figures of the magnetic order that is given, and can change much with that order."], "caution": "The crystal's structure or ground state is in some doubt; see the notes after the results.", "values": {"plasma_frequency_eV": 1.4, "rms_fermi_velocity_1e5_m_per_s": 1.54, "resistivity_times_mean_free_path_1e-16_ohm_m2": 43.6, "lowest_plasma_frequency_eV": 1.12, "highest_plasma_frequency_eV": 1.72, "resistivity_times_mean_free_path_along_best_axis_1e-16_ohm_m2": 31.0, "resistivity_times_mean_free_path_along_worst_axis_1e-16_ohm_m2": 63.8, "spin_polarisation_of_current_percent": 7}, "structure": {"cell": {"a": 4.521, "b": 15.117, "c": 10.04}, "sites": [["La", "2a", 0, 0, 0], ["La", "4d", 0, 0.1013, 0.4101], ["La", "4d", 0, 0.33, 0.6504], ["La", "4d", 0, 0.3775, 0.2222], ["Ir", "2a", 0, 0, 0.6719], ["Ir", "2b", 0, 0.5, 0.7253], ["Sn", "4d", 0, 0.2286, 0.9377]], "relaxed_in": "r²SCAN", "starting_structure": "a calculated one from the Alexandria database"}, "ground_state": {"method": "r²SCAN", "program": "dft", "energy_above_hull_meV_per_atom": 96, "magnetic_order": "ferromagnetic"}, "notes_on_the_results": {"notes": ["The plasma frequency is 1.72 eV along a, 1.30 along c and 1.12 along b, with a root mean square of 1.40.", "The resistivity times λ is 31.0 × 10⁻¹⁶ Ω m² along a, 47.7 along c and 63.8 along b, with a harmonic mean of 43.6.", "The mean plasma frequency is 1.03 eV for the majority spin and 0.96 eV for the minority spin, which add in squares. In these sums the two spins have 0.72 and 0.27 states per eV and atom, with root-mean-square velocities of 1.33 and 2.00 × 10⁵ m/s. With one relaxation time, the current's spin polarisation is 7%, in favour of the majority spin.", "The remaining notes are on the crystal's structure and ground state.", "DFT often gives a metal weak moments that the real one lacks, so this one's may not be real."]}, "run_times": {"this_property": ["r²SCAN single point with band energies, 8 runs (11 atoms, 288 k-points, spin-polarised): from 1.9 min (bands at 48 k-points) to 6.2 min (bands at 320 k-points) on 16 vCPUs, summing to 24 min.", "BoltzTraP2, band interpolation and Boltzmann transport, 4 runs (11 atoms, 14 bands): from 4 s (282 irreducible k-points) to 9 s (818 irreducible k-points) on 4 vCPUs (AMD EPYC), summing to 23 s.", "Together these used 6.4 vCPU-hours."]}}